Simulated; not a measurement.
{"formula": "MgHf", "space_group": "R-3m", "property": "Bader charges", "method": {"name": "r²SCAN, with Bader's analysis of the density", "program": "our DFT code", "known_error": "In our tests on over 100 crystals, our DFT code's and VASP's mean charges of an element differed by 0.01 e in the median, and by about 0.3 e at most, in perchlorates, where our DFT code's match a calculation with all the electrons."}, "notes": ["A Bader charge is not an oxidation state: in a salt it's usually smaller, and in an alloy it also counts how the atoms share the space.", "Our own script averages the atoms' charges, and gives any maximum of the density on a bond between two like atoms of a non-metal or metalloid to those atoms.", "Electrons between the atoms, as in an electride, count as an atom's unless the density has a maximum there.", "The values leave out spin–orbit coupling."], "caution": "The crystal's structure or ground state is in some doubt; see the notes after the results.", "values": {"mean_charges_e": {"Mg": 0.58, "Hf": -0.58}, "mean_basin_volumes_Å3": {"Mg": 16.7, "Hf": 28.9}}, "structure": {"cell": {"a": 3.2, "c": 30.819}, "sites": [["Mg", "6c", 0, 0, 0.1244], ["Hf", "6c", 0, 0, 0.2945]], "relaxed_in": "r²SCAN", "starting_structure": "a calculated one from the Alexandria database"}, "ground_state": {"method": "r²SCAN", "program": "our DFT code", "energy_above_hull_meV_per_atom": 41, "magnetic_order": "none"}, "notes_on_the_results": {"notes": ["The remaining notes are on the crystal's structure and ground state.", "The crystal lies 41 meV per atom above another structure of this formula, one from Alexandria in space group P4/nmm."]}, "run_times": {"this_property": ["Our DFT code, r²SCAN single point with Bader charges (4 atoms, 2,646 k-points): 51 s on 4 vCPUs (Intel Xeon)."]}}